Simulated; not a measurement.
{"formula": "Sr2YPd4Ge3", "space_group": "P-4m2", "property": "electric field gradients and quadrupole couplings", "method": {"name": "r²SCAN", "program": "our DFT code", "known_error": "In our tests on 74 crystals, 83 quadrupole couplings of various elements lay typically 10% from the measured ones, and within 25% four times in five, though small ones can be far off."}, "notes": ["The gradients are for atoms at rest. Vzz is the tensor's principal value of largest size. A coupling is the size of eQVzz/h, for the isotope's tabulated quadrupole moment Q (Stone, IAEA, INDC(NDS)-0833, 2021). A site's number counts its element's sites in the structure's order."], "caution": "Some of these results are doubtful; see the notes after them.", "structure": {"cell": {"a": 4.368, "c": 11.084}, "sites": [["Sr", "2g", 0, 0.5, 0.2715], ["Y", "1a", 0, 0, 0], ["Pd", "1c", 0.5, 0.5, 0.5], ["Pd", "1d", 0, 0, 0.5], ["Pd", "2g", 0, 0.5, 0.842], ["Ge", "1b", 0.5, 0.5, 0], ["Ge", "2g", 0, 0.5, 0.6166]], "relaxed_in": "r²SCAN", "starting_structure": "a calculated one from the Alexandria database"}, "values": {"sites": {"Sr": {"Vzz_1e21_V_per_m2": 2.73, "asymmetry": 0.26, "isotope": "87Sr", "quadrupole_coupling_size_MHz": 20.1, "highest_NQR_line_MHz": 3.34}, "Y": {"Vzz_1e21_V_per_m2": 8.89, "asymmetry": 0.0}, "Pd1": {"Vzz_1e21_V_per_m2": 5.16, "asymmetry": 0.0, "isotope": "105Pd", "quadrupole_coupling_size_MHz": 82.3, "highest_NQR_line_MHz": 24.7}, "Pd2": {"Vzz_1e21_V_per_m2": 3.45, "asymmetry": 0.0, "isotope": "105Pd", "quadrupole_coupling_size_MHz": 55.1, "highest_NQR_line_MHz": 16.5}, "Pd3": {"Vzz_1e21_V_per_m2": 16.7, "asymmetry": 0.18, "isotope": "105Pd", "quadrupole_coupling_size_MHz": 267, "highest_NQR_line_MHz": 79.6}, "Ge1": {"Vzz_1e21_V_per_m2": 7.13, "asymmetry": 0.0, "Vzz_axis": "along c", "isotope": "73Ge", "quadrupole_coupling_size_MHz": 33.8, "highest_NQR_line_MHz": 5.63}, "Ge2": {"Vzz_1e21_V_per_m2": -1.89, "asymmetry": 0.01, "Vzz_axis": "along c (towards a neighbouring Pd)", "isotope": "73Ge", "quadrupole_coupling_size_MHz": 8.94, "highest_NQR_line_MHz": 1.49}}}, "ground_state": {"method": "r²SCAN", "program": "our DFT code", "energy_above_hull_meV_per_atom": 72, "magnetic_order": "none"}, "notes_on_the_results": {"notes": ["By Löwdin's projections, Ge1's p orbital along the axis of Vzz holds 0.99 electrons, and the two across it 1.08 each on average; Ge2's p orbital along the axis of Vzz holds 0.99 electrons, and the two across it 0.98 each on average. These counts move charge from anions to cations, so they compare only between sites with like neighbours, and to about 0.03 electron. In our tests an imbalance of under 0.2 electron followed the gradient poorly.", "The gradient at Pd1, Pd2 and Pd3 is what is left of large parts that cancel. In our repeats of gradients over 0.3 × 10²¹ V/m² that passed our other checks, our DFT code's and VASP's sizes differed by over a quarter at 3 of 36 sites of Pd and 12 of 55 of Pt.", "At Sr, Y, Pd1, Pd2 and Pd3, a coarser mesh of k-points may change the gradient by up to a quarter, or by 0.04 × 10²¹ V/m² where it is small."]}, "run_times": {"this_property": ["Our DFT code, r²SCAN single point with electric field gradients (10 atoms, 1,960 k-points): 30 s on 16 vCPUs (AMD EPYC).", "Our DFT code, r²SCAN single point with electric field gradients (10 atoms, 864 k-points): 67 s on 4 vCPUs (AMD EPYC).", "Our DFT code, r²SCAN single point (10 atoms, 384 k-points): 47 s on 4 vCPUs (AMD EPYC).", "Together these used 16 vCPU-minutes."]}}